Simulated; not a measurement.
{"formula": "Na2MoO4", "space_group": "Fddd", "property": "lattice thermal conductivity", "of": {"temperature_K": 600}, "method": {"name": "the phonons' Boltzmann equation with three-phonon, four-phonon and isotope scattering, and wave-like tunnelling between branches, on forces from r²SCAN", "program": "The DFT code, phono3py 4.13 and FourPhonon 1.3, with our own scripts for the force constants", "known_error": "In our tests near 300 K, some in PBEsol, crystals that were too anharmonic for this method or had imaginary modes came out at 0.3 to 4 times the measured value."}, "notes": ["The crystal is taken as perfectly ordered, and any mixing of its elements on one kind of site, as in a solid solution, would usually lower the conductivity, and greatly if their masses differ widely.", "Wavevectors q are in the reciprocal axes of the conventional cell.", "The remaining notes are on the crystal's structure and ground state.", "A real form can lie above another if it is made at high pressure or temperature. DFT can also misrank two forms, as r²SCAN puts rutile above anatase, and hcp Co above bcc.", "In a wide-gap oxide of Ti, V, Nb, Ta, Mo or W, the gap in r²SCAN is typically 0 to 15% below the measured edge of absorption, by our tests."], "caution": "Some of these results are doubtful; see the notes after them.", "structure": {"origin_choice": 2, "cell": {"a": 6.388, "b": 10.332, "c": 12.662}, "sites": [["Na", "16f", 0.125, 0.444, 0.125], ["Mo", "8a", 0.125, 0.125, 0.125], ["O", "32h", 0.0322, 0.2708, 0.4524]], "relaxed_in": "r²SCAN", "starting_structure": "a calculated one from the Materials Project"}, "values": {"conductivity_W_per_m_K": null}, "ground_state": {"method": "r²SCAN", "program": "dft", "energy_above_hull_meV_per_atom": 37, "magnetic_order": "none"}, "notes_on_the_results": {"notes": ["The conductivity isn't settled, since at 600 K the calculated widths of its phonons are on average 53.5% of their frequencies, counting none as over 100%, and we trust this perturbation theory only up to 8%. Without four-phonon scattering, whose calculated rates are unsure once they are so high, the mean width would be 21.6%. The fitted force constants give no imaginary phonon.", "The solution itself came to 0.77 W/(m K), as a mean over directions. That and the figures below may be far off, and count as no values. In our tests, crystals that were too anharmonic mostly came out at 0.4 to 0.9 times their measured conductivities, but CuI at 4 times. The force constants were fitted to the forces in 100 randomly displaced supercells, with Born charges found by perturbation theory with r²SCAN.", "By direction, the solution came to 0.69 W/(m K) along a, 0.76 along b and 0.85 along c.", "The heat capacity is 2.56 MJ/(m³ K). In displacements as large as classical thermal motion's, the cubic forces are 22% of the harmonic ones. The strongest bonds set that figure, which says little of a loosely held atom. Over all the modes, most of which carry little heat, the phonons' widths are on average 53.5% of their frequencies, and would be 21.6% without four-phonon scattering. Four-phonon collisions make 64% of the scattering of those that carry the heat.", "Half of the heat is carried by phonons below 106 cm⁻¹, and nine tenths below 385, in a spectrum that reaches 920 and whose widest gap runs from 399 to 828. Half is carried by free paths of over 0.17 nm, in modes that hold 8.0% of the heat capacity. Half is carried by phonons that are faster than 1.8 km/s, and half by those that live longer than 0.10 ps. These medians follow whichever modes still carry the heat, so more scattering can raise them.", "By frequency, in steps of 100 cm⁻¹ from zero, the shares of the heat are 49, 11, 16, 15, 0, 0, 0, 0 and 8%, with 1% above 900. By branch, counted from the lowest at each wavevector, the first 6 carry 17, 9, 6, 6, 4 and 3%, and the other 36 together 55%.", "These are the 8 modes with the largest shares of the heat on this mesh of 700 wavevectors, each with its number of equivalent wavevectors, its frequency, speed and lifetime, and their joint share: branch 1 at q = (1/7, 0, 0), ×2, 17 cm⁻¹, 1.8 km/s, 3.3 ps, 1.6%; branch 1 at q = (1/7, 1/5, 0), ×4, 18 cm⁻¹, 1.9 km/s, 1.7 ps, 1.3%; branch 1 at q = (1/7, 0, 1/5), ×4, 18 cm⁻¹, 2.2 km/s, 1.0 ps, 1.1%; branch 1 at q = (0, 1/5, 1/5), ×4, 19 cm⁻¹, 2.4 km/s, 0.83 ps, 0.9%; branch 2 at q = (1/7, 0, 1/5), ×4, 26 cm⁻¹, 2.8 km/s, 0.50 ps, 0.8%; branch 1 at q = (1/7, 1/5, 1/5), ×8, 25 cm⁻¹, 2.2 km/s, 0.46 ps, 0.8%; branch 2 at q = (1/7, 0, 0), ×2, 17 cm⁻¹, 2.2 km/s, 1.1 ps, 0.8%; branch 2 at q = (0, 2/5, 1/5), ×4, 33 cm⁻¹, 5.1 km/s, 0.17 ps, 0.7%. The modes nearest Γ also stand for the longer waves that the mesh misses, so their shares, and those of the lowest frequencies, depend on the mesh. The four-phonon rates are sampled at random, so the lifetime and share of a mode that is scattered mostly that way can be far off.", "It would be 34% higher without four-phonon scattering, the same with one isotope of each element, and the same by relaxation times. Tunnelling between modes gives 89% of it, or 0.68 W/(m K), which is left out of the shares of the heat above. In grains of 100 nm, whose walls scatter every phonon, it is 0.77 W/(m K), or 100% as much. That includes 0.68 W/(m K) of tunnelling, which was calculated again with the walls' scattering added to the modes' widths. Of the heat in those grains, tunnelling aside, half is carried below 108 cm⁻¹ and nine tenths below 386, and the lowest three branches carry 32%. With tunnelling, the conductivity within such a grain is 0.69 W/(m K) along a, 0.76 along b and 0.85 along c. Tunnelling isn't calculated again for the mean values without four-phonon scattering and with one isotope of each element, but is held at 0.68 W/(m K).", "By the fitted force constants, the lowest optical mode at Γ is 35 cm⁻¹, with 61% of its kinetic energy on O and 38% on Na; and the lowest mode of the waves that double the cell, at the zone-boundary point q = (0, 0, 1), is 31 cm⁻¹, moving the atoms mostly along b, with 40% of its kinetic energy on Mo, 30% on O and 29% on Na. Under 40 cm⁻¹ the fit can be off by tens of cm⁻¹, and can hide a weak instability. A mode can be low because its atoms are heavy, so these shares needn't show which atom is held most loosely.", "At 600 K its phonons are strongly damped. Heat then also shifts their frequencies, which is left out, and can change the value by a third or more. The widths and the four-phonon share may be too high, and the conductivity too low, since the crystal has stiff bonds, with phonons up to 920 cm⁻¹, and where such bonds swing, as in a molecular ion, this method can overstate four-phonon scattering.", "A separate calculation of its harmonic spectrum, by frozen waves, found no imaginary mode at its own wavevectors.", "The remaining notes are on the crystal's structure and ground state.", "The crystal lies 37 meV per atom above another structure of this formula, a measured one (COD 2240655) in space group Fd-3m."]}, "run_times": {"this_property": ["Drawing of randomly displaced supercells: 2 s on 4 vCPUs (AMD EPYC).", "r²SCAN single point, 72 runs: from 4 s (70 atoms, 4 k-points) to 24 s (56 atoms, 2×2×2 k-mesh) on 16 vCPUs, summing to 16 min.", "r²SCAN single point, 32 runs: from 10 s (42 atoms, 4 k-points) to 27 s (42 atoms, 2×2×2 k-mesh) on 4 vCPUs (Intel Xeon), summing to 9.4 min.", "r²SCAN DFPT permittivity and Born charges with their ground state (14 atoms, 45 k-points, further k-points of its own for the field's response): 11 s on 16 vCPUs (Intel Xeon).", "phono3py and FourPhonon, phonon Boltzmann transport with three-phonon scattering and randomly sampled four-phonon processes, after a fit of force constants to given forces (14 atoms, 700 three-phonon q-points): 5.8 min on 16 vCPUs (AMD EPYC).", "Together these used 6.4 vCPU-hours."]}}